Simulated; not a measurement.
{"formula": "C10H12N4O5S", "space_group": "P1", "property": "electric field gradients and quadrupole couplings", "method": {"name": "r²SCAN+rVV10", "program": "dft", "known_error": "In our tests on 74 crystals, 83 quadrupole couplings of various elements lay typically 10% from the measured ones, and within 25% four times in five, though small ones can be far off."}, "notes": ["The gradients are for atoms at rest. Vzz is the tensor's principal value of largest size. A coupling is the size of eQVzz/h, for the isotope's tabulated quadrupole moment Q (Stone, IAEA, INDC(NDS)-0833, 2021). A site's number counts its element's sites in the structure's order.", "Our tests had no ²H, and no ¹⁴N in a molecule. Where water or a CH₃, NH₃ or NH₄ group turns, a measured coupling is an average, and can be far smaller.", "The remaining notes are on the crystal's structure and ground state.", "In a crystal of molecules, the gap in r²SCAN+rVV10 was typically 35 to 45% narrower than by G₀W₀ in our tests."], "caution": "Some of these results are doubtful; see the notes after them.", "structure": {"cell": {"a": 5.15, "b": 7.134, "c": 8.774, "alpha": 110.72, "beta": 96.67, "gamma": 99.23}, "sites": [["C", "1a", 0, 0, 0], ["C", "1a", 0.0089, 0.8772, 0.546], ["C", "1a", 0.0199, 0.1002, 0.5761], ["C", "1a", 0.0502, 0.2895, 0.2551], ["C", "1a", 0.0657, 0.7238, 0.7418], ["C", "1a", 0.1162, 0.1026, 0.1671], ["C", "1a", 0.3089, 0.8039, 0.0244], ["C", "1a", 0.73, 0.7622, 0.5415], ["C", "1a", 0.7411, 0.2261, 0.0029], ["C", "1a", 0.7757, 0.6379, 0.6499], ["H", "1a", 0.0751, 0.8022, 0.4293], ["H", "1a", 0.1771, 0.6028, 0.7274], ["H", "1a", 0.2764, 0.2994, 0.535], ["H", "1a", 0.4329, 0.567, 0.3765], ["H", "1a", 0.4773, 0.2151, 0.8077], ["H", "1a", 0.5205, 0.4341, 0.9833], ["H", "1a", 0.6046, 0.8695, 0.5934], ["H", "1a", 0.6361, 0.6471, 0.735], ["H", "1a", 0.7554, 0.4774, 0.5696], ["H", "1a", 0.7793, 0.4645, 0.2332], ["H", "1a", 0.8873, 0.108, 0.4723], ["H", "1a", 0.9443, 0.1713, 0.6901], ["O", "1a", 0.1518, 0.412, 0.4012], ["O", "1a", 0.1878, 0.8642, 0.6778], ["O", "1a", 0.2878, 0.2026, 0.5902], ["O", "1a", 0.4369, 0.6711, 0.98], ["O", "1a", 0.6094, 0.6383, 0.3726], ["N", "1a", 0.1042, 0.8321, 0.9228], ["N", "1a", 0.5503, 0.2896, 0.9312], ["N", "1a", 0.8149, 0.0551, 0.9164], ["N", "1a", 0.8556, 0.342, 0.1649], ["S", "1a", 0.3583, 0.9867, 0.2295]], "relaxed_in": "r²SCAN+rVV10", "starting_structure": "a measured one from the Crystallography Open Database"}, "values": {"sites": {"C1": {"Vzz_1e21_V_per_m2": -2.21, "asymmetry": 0.85}, "C2": {"Vzz_1e21_V_per_m2": 4.04, "asymmetry": 0.06}, "C3": {"Vzz_1e21_V_per_m2": 3.55, "asymmetry": 0.18}, "C4": {"Vzz_1e21_V_per_m2": -2.48, "asymmetry": 0.97}, "C5": {"Vzz_1e21_V_per_m2": -4.12, "asymmetry": 0.68}, "C6": {"Vzz_1e21_V_per_m2": 2.19, "asymmetry": 0.23}, "C7": {"Vzz_1e21_V_per_m2": 2.2, "asymmetry": 0.82}, "C8": {"Vzz_1e21_V_per_m2": 3.69, "asymmetry": 0.53}, "C9": {"Vzz_1e21_V_per_m2": 2.14, "asymmetry": 0.91}, "C10": {"Vzz_1e21_V_per_m2": -1.16, "asymmetry": 0.98}, "H1": {"Vzz_1e21_V_per_m2": 2.61, "asymmetry": 0.06, "isotope": "2H", "quadrupole_coupling_size_MHz": 0.18, "highest_NQR_line_MHz": 0.138}, "H2": {"Vzz_1e21_V_per_m2": 2.59, "asymmetry": 0.04, "isotope": "2H", "quadrupole_coupling_size_MHz": 0.179, "highest_NQR_line_MHz": 0.136}, "H3": {"Vzz_1e21_V_per_m2": 3.41, "asymmetry": 0.15, "isotope": "2H", "quadrupole_coupling_size_MHz": 0.236, "highest_NQR_line_MHz": 0.186}, "H4": {"Vzz_1e21_V_per_m2": 3.48, "asymmetry": 0.17, "isotope": "2H", "quadrupole_coupling_size_MHz": 0.24, "highest_NQR_line_MHz": 0.191}, "H5": {"Vzz_1e21_V_per_m2": 3.3, "asymmetry": 0.16, "isotope": "2H", "quadrupole_coupling_size_MHz": 0.228, "highest_NQR_line_MHz": 0.18}, "H6": {"Vzz_1e21_V_per_m2": 3.3, "asymmetry": 0.18, "isotope": "2H", "quadrupole_coupling_size_MHz": 0.228, "highest_NQR_line_MHz": 0.181}, "H7": {"Vzz_1e21_V_per_m2": 2.6, "asymmetry": 0.05, "isotope": "2H", "quadrupole_coupling_size_MHz": 0.18, "highest_NQR_line_MHz": 0.137}, "H8": {"Vzz_1e21_V_per_m2": 2.75, "asymmetry": 0.04, "isotope": "2H", "quadrupole_coupling_size_MHz": 0.19, "highest_NQR_line_MHz": 0.144}, "H9": {"Vzz_1e21_V_per_m2": 2.76, "asymmetry": 0.04, "isotope": "2H", "quadrupole_coupling_size_MHz": 0.19, "highest_NQR_line_MHz": 0.145}, "H10": {"Vzz_1e21_V_per_m2": 2.61, "asymmetry": 0.21, "isotope": "2H", "quadrupole_coupling_size_MHz": 0.18, "highest_NQR_line_MHz": 0.145}, "H11": {"Vzz_1e21_V_per_m2": 2.66, "asymmetry": 0.07, "isotope": "2H", "quadrupole_coupling_size_MHz": 0.184, "highest_NQR_line_MHz": 0.141}, "H12": {"Vzz_1e21_V_per_m2": 2.63, "asymmetry": 0.07, "isotope": "2H", "quadrupole_coupling_size_MHz": 0.182, "highest_NQR_line_MHz": 0.14}, "O1": {"Vzz_1e21_V_per_m2": -13.1, "asymmetry": 0.79, "isotope": "17O", "quadrupole_coupling_size_MHz": 8.11, "highest_NQR_line_MHz": 2.22}, "O2": {"Vzz_1e21_V_per_m2": 18.7, "asymmetry": 0.93, "isotope": "17O", "quadrupole_coupling_size_MHz": 11.6, "highest_NQR_line_MHz": 3.09}, "O3": {"Vzz_1e21_V_per_m2": -16.3, "asymmetry": 0.93, "isotope": "17O", "quadrupole_coupling_size_MHz": 10.1, "highest_NQR_line_MHz": 2.7}, "O4": {"Vzz_1e21_V_per_m2": -12.6, "asymmetry": 0.52, "isotope": "17O", "quadrupole_coupling_size_MHz": 7.79, "highest_NQR_line_MHz": 2.23}, "O5": {"Vzz_1e21_V_per_m2": -16.6, "asymmetry": 0.82, "isotope": "17O", "quadrupole_coupling_size_MHz": 10.3, "highest_NQR_line_MHz": 2.81}, "N1": {"Vzz_1e21_V_per_m2": -7.05, "asymmetry": 0.05, "Vzz_axis": "at 84° to its shortest bond (to C)", "isotope": "14N", "quadrupole_coupling_size_MHz": 3.48, "highest_NQR_line_MHz": 2.65}, "N2": {"Vzz_1e21_V_per_m2": -7.03, "asymmetry": 0.44, "Vzz_axis": "at 83° to the line to its nearest atom, an H", "isotope": "14N", "quadrupole_coupling_size_MHz": 3.47, "highest_NQR_line_MHz": 2.99}, "N3": {"Vzz_1e21_V_per_m2": -6.7, "asymmetry": 0.79, "Vzz_axis": "at 56° to its shortest bond (to C)", "isotope": "14N", "quadrupole_coupling_size_MHz": 3.31, "highest_NQR_line_MHz": 3.14}, "N4": {"Vzz_1e21_V_per_m2": -6.21, "asymmetry": 0.44, "Vzz_axis": "at 87° to the line to its nearest atom, an H", "isotope": "14N", "quadrupole_coupling_size_MHz": 3.07, "highest_NQR_line_MHz": 2.64}, "S": {"Vzz_1e21_V_per_m2": -18.9, "asymmetry": 0.96, "isotope": "33S", "quadrupole_coupling_size_MHz": 31.8, "highest_NQR_line_MHz": 18.2}}}, "ground_state": {"method": "r²SCAN+rVV10", "program": "dft", "energy_above_hull_meV_per_atom": 192, "magnetic_order": "none"}, "notes_on_the_results": {"notes": ["By Löwdin's projections, N1's p orbital along the axis of Vzz holds 1.53 electrons, and the two across it 1.19 each on average; N2's p orbital along the axis of Vzz holds 1.65 electrons, and the two across it 1.29 each on average; N3's p orbital along the axis of Vzz holds 1.57 electrons, and the two across it 1.22 each on average. These counts move charge from anions to cations, so they compare only between sites with like neighbours, and to about 0.03 electron. In our tests such counts followed large changes of a gradient, but not always those of about 10%.", "Where the asymmetry is near 1, Vzz's sign and axis say little."]}, "run_times": {"this_property": ["r²SCAN+rVV10 single point with electric field gradients (32 atoms, 140 k-points): 18 s on 16 vCPUs (AMD EPYC).", "r²SCAN+rVV10 single point (32 atoms, 140 k-points): 27 s on 16 vCPUs (AMD EPYC).", "Together these used 12 vCPU-minutes."]}}